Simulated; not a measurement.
{"formula": "Ti4PdSi", "space_group": "P4/mcc", "property": "relaxed structure and formation energy", "method": {"name": "r²SCAN", "program": "dft", "known_error": "On alloys and other crystals with few anions or none in our tests, it missed measured formation enthalpies by 0.05 eV per atom and volumes by 1.5% on average. Its competing phases and elements may have used any of our builds. Put on one zero, their energies agreed within 0.13 meV per atom in nine of ten, but about one magnetic run in fifty ended in another state."}, "notes": ["A learned potential took the relaxation's first steps, and DFT finished it. No distortion of lower symmetry was looked for, except any that an order of spins or orbitals brings, so the crystal may be unstable against one.", "The hull is built from a list of measured and predicted phases of these elements, in the same method. Most of those were relaxed by a learned potential and then loosely by DFT, which in a few left the potential's cell as it was.", "In our tests the cohesive energies of 22 transition metals missed by 0.4 eV per atom on average, and a compound carries its elements' errors in proportion.", "The states at the Fermi level are averaged over about 0.1 eV.", "The formation energy is relative to ω-Ti (lower in r²SCAN than its usual form), fcc Pd (ferromagnetic in r²SCAN, unlike the real metal; the moments lower that metal by about 10 meV per Pd atom) and diamond Si.", "Our list of phases has no other structure of this formula, so none was compared.", "r²SCAN can give a metal moments that are too large, or that the real one lacks, and can choose the wrong order."], "structure": {"cell": {"a": 6.193, "c": 5.09}, "sites": [["Ti", "8m", 0.1613, 0.3499, 0], ["Pd", "2a", 0, 0, 0.25], ["Si", "2c", 0.5, 0.5, 0.25]], "relaxed_in": "r²SCAN", "before_relaxation": {"source": "a guess, made by putting other elements into a known structure and scaling its cell", "space_group": "P4/mcc", "cell": {"a": 6.2, "c": 5.001}, "sites": [["Ti", "8m", 0.1523, 0.3395, 0], ["Pd", "2a", 0, 0, 0.25], ["Si", "2c", 0.5, 0.5, 0.25]]}}, "values": {"formation_energy_eV_per_atom": -0.493, "energy_above_hull_meV_per_atom": 90, "cohesive_energy_eV_per_atom": 5.08, "band_gap_eV": 0.0, "states_at_fermi_level_per_eV_per_atom": 0.63, "unenhanced_sommerfeld_coefficient_mJ_per_K2_per_mol_of_atoms": 1.48, "density_g_per_cm3": 5.55, "volume_Å3_per_atom": 16.27, "magnetic_order": "antiferromagnetic", "kind_of_order_is_decided_in_this_method": true, "net_moment_μB_per_formula_unit": 0.0, "dimensions_of_bonding": 3, "is_polar": false, "nearest_neighbours_Å": {"Pd–Pd": 2.55, "Si–Si": 2.55, "Ti–Si": 2.62}, "neighbours": {"Ti": "2 Si at 2.62 Å, 2 Pd at 2.70 Å and 11 Ti at 2.73 to 3.37 Å", "Pd": "2 Pd at 2.55 Å and 8 Ti at 2.70 Å", "Si": "2 Si at 2.55 Å and 8 Ti at 2.62 Å"}, "lowest_mixture_of_other_formulas": [{"formula": "Ti5Si3", "space_group": "P6_3/mcm", "share_of_atoms": 0.444, "formation_energy_eV_per_atom": -0.802, "structure_is_from": "the Materials Project"}, {"formula": "Ti2Pd", "space_group": "I4/mmm", "share_of_atoms": 0.333, "formation_energy_eV_per_atom": -0.453, "structure_is_from": "the Materials Project"}, {"formula": "Ti3Pd", "space_group": "Pm-3n", "share_of_atoms": 0.222, "formation_energy_eV_per_atom": -0.342, "structure_is_from": "the Materials Project"}], "energy_above_that_mixture_meV_per_atom": 90}, "run_times": {"relaxation_and_ground_state": ["The learned potential PET-MAD, first guess at the structure, which DFT may not use (12 atoms): 15 s on 4 vCPUs (AMD EPYC).", "r²SCAN single point, 9 runs (12 atoms): from 8 s (160 k-points, light settings) to 87 s (160 k-points, spin-polarised, light settings) on 4 vCPUs (AMD EPYC), summing to 4.9 min.", "r²SCAN single point, 6 runs (spin-polarised): from 12 s (24 atoms, 80 k-points, light settings) to 25 s (12 atoms, 432 k-points) on 16 vCPUs, summing to 1.7 min.", "r²SCAN relaxation, 3 runs (12 atoms, 180 k-points, spin-polarised, 5 steps): 17 to 24 s each on 16 vCPUs, summing to 63 s.", "r²SCAN single point with band energies (12 atoms, 432 k-points, bands at 185 k-points, spin-polarised): 26 s on 16 vCPUs (AMD EPYC).", "Together these used 71 vCPU-minutes."]}}